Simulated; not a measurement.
{"formula": "Ba5P", "space_group": "P4/mmm", "property": "Bader charges", "method": {"name": "r²SCAN, with Bader's analysis of the density", "program": "our DFT code", "known_error": "In our tests on over 100 crystals, our DFT code's and VASP's mean charges of an element differed by 0.01 e in the median, and by about 0.3 e at most, in perchlorates, where our DFT code's match a calculation with all the electrons."}, "notes": ["Sites are numbered by element in the order of the structure's list, and are given only where an element's atoms differ by 0.05 e or more.", "A Bader charge is not an oxidation state: in a salt it's usually smaller, and in an alloy it also counts how the atoms share the space.", "Our own script averages the atoms' charges, and gives any maximum of the density on a bond between two like atoms of a non-metal or metalloid to those atoms.", "Electrons between the atoms, as in an electride, count as an atom's unless the density has a maximum there."], "caution": "The crystal's structure or ground state is in some doubt; see the notes after the results.", "values": {"mean_charges_e": {"Ba": 0.37, "P": -1.86}, "charges_of_unlike_sites_e": {"Ba1": 0.04, "Ba2": 1.1, "Ba3": -0.19}, "mean_basin_volumes_Å3": {"Ba": 55.3, "P": 40.7}}, "structure": {"cell": {"a": 4.116, "c": 18.736}, "sites": [["Ba", "1a", 0, 0, 0], ["Ba", "2g", 0, 0, 0.4114], ["Ba", "2h", 0.5, 0.5, 0.1962], ["P", "1d", 0.5, 0.5, 0.5]], "relaxed_in": "r²SCAN", "starting_structure": "a calculated one from the Alexandria database"}, "ground_state": {"method": "r²SCAN", "program": "our DFT code", "energy_above_hull_meV_per_atom": 67, "magnetic_order": "antiferromagnetic"}, "notes_on_the_results": {"notes": ["The remaining notes are on the crystal's structure and ground state.", "Only some starts reach its moments, and DFT often gives such a metal moments that the real one lacks, so this one's may not be real."]}, "run_times": {"this_property": ["Our DFT code, r²SCAN single point with Bader charges (12 atoms, 144 k-points, spin-polarised): 50 s on 16 vCPUs (Intel Xeon)."]}}